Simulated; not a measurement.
{"formula": "V2Ga3", "space_group": "P4/m", "property": "orbital make-up of the electronic states", "method": {"name": "r²SCAN, with Löwdin's projections of the states", "program": "our DFT code", "known_error": "In our tests on 61 crystals, our DFT code and VASP agreed within 0.05 eV on a centre and 1 point on a share nine times in ten, but another choice of orbitals often changes a share by 10 to 60% of itself, and typically moves a centre by 0.1 eV, or by 0.3 for an early metal's d and 0.7 for a metal's p."}, "notes": ["Our DFT code projects the states on free atoms' orbitals, made orthogonal by Löwdin's method, and our own script averages over energy, so counts and shares are approximate.", "A shell's centre is the mean energy of the middle 80% of its filled states, over all its element's atoms, and its marks are the means around their 10% and 90% points. Its count includes its share of the bonds, so a formally empty shell has one too.", "Energies are from the Fermi level, and states are counted down to −17 eV. A shell may have gaps between its marks, so its centre is a mean and needn't be a level. Weight in a distant band can pull a mark far out, and the centre too.", "Densities of states are of both spins, and are converged to about 5%, except beside narrow peaks and in dips. Those at the Fermi level are averaged over about 0.1 eV, so beside a steep edge they take in its tail.", "The rest of the states lies in shells that aren't named, such as most elements' outer s, or in no orbital, as between the atoms. Most metals' empty p shells aren't projected on, so their neighbours' counts and shares take in part of that weight."], "caution": "The crystal's structure or ground state is in some doubt; see the notes after the results.", "values": {"filled_shells": {"V 3d": {"electrons_per_atom": 4.0, "centre_eV": -1.81, "lower_mark_eV": -4.4, "upper_mark_eV": -0.4}, "Ga 4s": {"electrons_per_atom": 1.0, "centre_eV": -7.31, "lower_mark_eV": -10.8, "upper_mark_eV": -3.1}, "Ga 4p": {"electrons_per_atom": 2.3, "centre_eV": -4.25, "lower_mark_eV": -9.1, "upper_mark_eV": -1.4}}, "states_at_the_fermi_level_per_eV_per_atom": 0.45, "mean_states_per_eV_per_atom_in_ranges_from_the_fermi_level": {"−1.5 to 0 eV": 0.56, "−0.3 to 0 eV": 0.48, "0 to 0.3 eV": 0.51, "0 to 1.5 eV": 0.78}, "shares_at_the_fermi_level_percent": {"V 3d": 80, "Ga 4p": 14, "Ga 4s": 2, "the rest": 4}, "states_at_the_fermi_level_per_eV_per_atom_of_its_element": {"V 3d": 0.91, "Ga 4s": 0.013, "Ga 4p": 0.11}}, "structure": {"cell": {"a": 5.973, "c": 4.012}, "sites": [["V", "4j", 0.1986, 0.3768, 0], ["Ga", "1a", 0, 0, 0], ["Ga", "1d", 0.5, 0.5, 0.5], ["Ga", "4k", 0.1051, 0.684, 0.5]], "relaxed_in": "r²SCAN", "starting_structure": "a calculated one from the Alexandria database"}, "ground_state": {"method": "r²SCAN", "program": "our DFT code", "energy_above_hull_meV_per_atom": 78, "magnetic_order": "antiferromagnetic"}, "notes_on_the_results": {"notes": ["Within 1.5 eV of the Fermi level the density of states, per eV and atom and averaged over about 0.1 eV, is highest (1.15) at the upper end of that range. Within 1.5 eV of the Fermi level it is lowest (0.41) at −0.40 eV.", "The remaining notes are on the crystal's structure and ground state.", "Only some starts reach its moments, and DFT often gives such a metal moments that the real one lacks, so this one's may not be real."]}, "run_times": {"this_property": ["Our DFT code, r²SCAN single point with density of states (20 atoms, 225 k-points, 1,024-point k-mesh for the density of states, spin-polarised): 53 s on 16 vCPUs (AMD EPYC)."]}}